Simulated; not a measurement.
{"formula": "RbAsF6", "space_group": "R-3", "property": "Seebeck coefficient against doping and temperature", "of": {"carriers": "holes"}, "method": {"name": "Boltzmann equation at a constant relaxation time, on r²SCAN's bands with spin–orbit coupling", "program": "The DFT code and BoltzTraP2 26.3.1", "known_error": "In our only tests with gaps over 1 eV in r²SCAN, on three oxides and TiCoSb, whose gaps reach 2.2 eV, it fell short of all 14 measured coefficients, typically by a third."}, "notes": ["BoltzTraP2 interpolated the bands from 83 k-points that symmetry leaves distinct, and misses further points near the edges by about 1 meV.", "Each mass is that of one parabolic band with as many holes and the same conductivity or Seebeck coefficient.", "The values without an axis are for grains of all orientations side by side.", "While one sign of carrier conducts, the coefficient depends on how the relaxation time changes with energy, and not on its length. The second set of values has scattering in proportion to the density of states, which in doped crystals missed measurements by more, nearly always falling short, and sometimes had the wrong sign.", "Doping only moves the Fermi level in the static crystal's bands, which is crude at 10²¹ per cm³. Phonon drag and polarons are left out, and whether the crystal can be so doped or so heated isn't calculated.", "The remaining notes are on the crystal's structure and ground state.", "The gap of a halide in r²SCAN is typically 25 to 35% too narrow, by our tests."], "caution": "Some of these results are doubtful; see the notes after them.", "values": {"net_doping_per_cm3": [1e+18, 1e+19, 1e+20, 1e+21], "seebeck_coefficient_microvolt_per_K": {"300 K": [850, 652, 454, 256], "600 K": [916, 718, 520, 322], "900 K": [938, 740, 541, 342]}, "seebeck_coefficient_with_scattering_by_density_of_states_microvolt_per_K": {"300 K": [812, 614, 416, 222], "600 K": [906, 708, 509, 313], "900 K": [941, 744, 545, 347]}, "seebeck_coefficient_by_axis_microvolt_per_K": {"a": {"300 K": [850, 652, 453, 255], "600 K": [913, 715, 516, 318], "900 K": [935, 737, 539, 340]}, "c": {"300 K": [851, 652, 454, 259], "600 K": [926, 727, 529, 332], "900 K": [945, 747, 548, 350]}}, "conductivity_over_relaxation_time_1e18_per_ohm_m_s": {"300 K": [0.00098, 0.0098, 0.098, 0.94], "600 K": [0.00064, 0.0064, 0.064, 0.62], "900 K": [0.0005, 0.005, 0.05, 0.49]}, "conductivity_over_relaxation_time_by_axis_1e18_per_ohm_m_s": {"a": {"300 K": [0.0011, 0.011, 0.11, 1.1], "600 K": [0.00071, 0.0071, 0.071, 0.69], "900 K": [0.00055, 0.0055, 0.055, 0.54]}, "c": {"300 K": [0.00072, 0.0072, 0.071, 0.68], "600 K": [0.00049, 0.0049, 0.049, 0.48], "900 K": [0.0004, 0.004, 0.04, 0.39]}}, "fermi_level_below_the_valence_band_top_eV": {"300 K": [-0.2, -0.14, -0.09, -0.02], "600 K": [-0.46, -0.34, -0.22, -0.1], "900 K": [-0.73, -0.55, -0.37, -0.19]}, "conductivity_mass_in_electron_masses": {"300 K": [29, 29, 29, 30], "600 K": [44, 44, 44, 45], "900 K": [57, 57, 57, 58]}, "seebeck_mass_in_electron_masses": {"300 K": [16, 16, 16, 15], "600 K": [13, 13, 13, 13], "900 K": [10, 10, 10, 10]}, "highest_power_factor_over_relaxation_time_1e10_W_per_m_K2_s": {"300 K": 6.1, "600 K": 6.4, "900 K": 5.7}, "doping_at_that_power_factor_per_cm3": {"300 K": 1e+21, "600 K": 1e+21, "900 K": 1e+21}, "seebeck_coefficient_at_that_power_factor_microvolt_per_K": {"300 K": 256, "600 K": 322, "900 K": 342}, "gap_of_these_bands_eV": 6.65}, "structure": {"cell": {"a": 7.459, "c": 7.481}, "sites": [["Rb", "3a", 0, 0, 0], ["As", "3b", 0, 0, 0.5], ["F", "18f", 0.0612, 0.2126, 0.6357]], "relaxed_in": "r²SCAN", "starting_structure": "a calculated one from the Materials Project"}, "ground_state": {"method": "r²SCAN", "program": "dft", "energy_above_hull_meV_per_atom": 0, "magnetic_order": "none"}, "notes_on_the_results": {"notes": ["The holes are so heavy that they may hop rather than move in bands, which the calculation assumes.", "The bands have a gap of 6.65 eV, against a gap of 6.65 eV without spin–orbit coupling.", "Within 0.3 eV of their top, the valence bands have maxima at Γ (one valley), at the zone-boundary point k = (0, 1, 0.5) (one valley, 0.09 eV lower), at a point near k = (0.08, 0.24, 0.76) (2 valleys, 0.09 eV lower) and at a point near k = (0, 0, 0.87) (2 valleys, 0.13 eV lower). Here k is in the reciprocal axes of the conventional cell. Valleys with a barrier of under 15 meV between them count as one.", "The highest power factor is sought among the dopings of 10¹⁷ to 10²¹ per cm³ that give the coefficient the carriers' own sign, and leave the Fermi level within 0.5 eV of the gap. At 300, 600 and 900 K it is still rising at one of those limits."]}, "run_times": {"this_property": ["r²SCAN+SOC single point with band energies, 2 runs (8 atoms, 81 k-points): 7 s (bands at 56 k-points) and 8 s (bands at 51 k-points) on 16 vCPUs (AMD EPYC).", "BoltzTraP2, band interpolation and Boltzmann transport (8 atoms, 10 bands, 83 irreducible k-points): 4 s on 4 vCPUs (AMD EPYC).", "BoltzTraP2, band interpolation and search for valleys (8 atoms, 10 bands, 83 irreducible k-points): 2 s on 4 vCPUs (AMD EPYC).", "Together these used 4.4 vCPU-minutes."]}}